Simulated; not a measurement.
{"material": "amorphous Hf₂Si₂O₅N₂", "defect": "Ag in place of Si", "method": "These results are calculated by density functional theory, in the hybrid HSE06 unless a key names another functional. The film is modelled by 6 periodic cells, with no surface, which were chosen from 12 for a low energy, a wide gap and few dangling bonds. First the learned potential PET-MAD-S 1.6 quenched them from the melt at about 70 K/ps, with springs to keep hot anions from pairing. r²SCAN then aged each by keeping whichever of over 100 local disturbances lowered it, and r²SCAN+rVV10 relaxed it to zero stress. Plain r²SCAN then relaxed its atoms once more. Each site is a random Si atom of a cell. The film only relaxes about the defect, and isn't melted or annealed with it, so an impurity that was there during growth may be bonded otherwise. Our plane-wave PAW DFT code relaxed each charge at fixed volume and spin, first in r²SCAN (500 eV) from distorted starts and from the neighbouring charges' structures, and then in HSE06 (450 eV) from the best of those, at Γ. Spin–orbit coupling and zero-point motion are left out. Charged cells have Kumagai and Oba's correction, and vertical levels that of Gake et al., both in our own code, with the film's dielectric constants from perturbation theory in r²SCAN, at Γ in one to three of its cells.", "known_error": "In our tests, mostly on vacancies, H and main-group guests in oxides and nitrides, a site's thermodynamic level in HSE06 moved by 0.05 eV in VASP at the same structures (root mean square), by 0.2 in a cell four times as large, and by 0.2 with 60% more starts, which moved a mean of six sites by 0.1. Most hardly moved, and a few by 1 eV or more. Those starts moved HSE06's vertical levels by 0.4 eV, and formation energies in both HSE06 and r²SCAN by 0.2, apart from two sites in Si₃N₄. Where we compared them, HSE06's gaps of such cells lay from about 1.5 eV under measured ones (SiO₂ and AlN) to about 1 over (Nb₂O₅), so whether a level near an edge is in a real film's gap isn't settled.", "check_against_measurements": "We found no measured level of an identified defect in an amorphous nitride. In HSE06, eleven vertical levels in amorphous oxides were 0.9 eV from measured absorption, photoemission and detrapping energies (root mean square), which misses our bar of 0.6, though an absorption also has the attraction that these leave out. The error in a change was 1.2 eV, against 2.1 for predicting none. HSE06's thermodynamic levels in two silicate glasses failed against redox potentials in melts: under 80% of pairs were in order, and changes were worse than predicting none. A melt compensates each charge and these cells don't, and the errors follow the defect's charge, by about 1 eV for each unit.", "definitions": "A level is the Fermi level at which two relaxed charges are equal in energy, whatever barrier lies between them. A vertical level keeps the atoms of its first charge, and has no attraction between electron and hole. Each method's edges are its own highest filled and lowest empty levels of the same cell with nothing added. They can be tail states, and they and the film's own traps can lie on the miscoordinated atoms that a fast quench leaves. U is the level at which a charge gains an electron less that at which it loses one. It is given only at sites where every carrier is on or beside the defect, and the spin on the Ag changes in both steps with no bond between anions made or broken, so its mean needn't be the difference of the mean levels. A carrier counts as spread if under about half of it lies in a sphere of 15 atoms' volume. So small a cell can't hold a shallow, hydrogen-like state. A state with no unpaired electron is spin-restricted. Each method has its own state of each charge, which is the lowest that it found, except that one with a spread carrier has to be 0.7 eV lower to count, and one with a carrier trapped elsewhere 0.5 eV. Charges that weren't tried can be lower, as the film itself can trap further carriers. A bond is any contact within 0.45 Å of the covalent radii's sum that no third atom bridges at over 80°. Formation energies have the Fermi level at the method's own valence edge, and exchange atoms with fcc Ag and Si. They leave out what the glass itself gained, where undoing the defect shows a gain. If the Ag held all the change, its formal valence would be the charge plus 4. An atom's spin or share is that in its Voronoi cell.", "charges_tried": ["0", "−1", "−2", "−3"], "site": "6 of 6", "place_angstrom": [10.78, 8.97, 1.37], "bonds_of_the_Si_that_was_there_in_r2scan": "O at 1.65, O at 1.67, N at 1.67, N at 1.74 Å", "the_host_cells_atoms_by_number_of_bonds_in_r2scan": {"Hf": {"5": 5, "6": 11, "7": 4}, "N": {"3": 12, "4": 8}, "O": {"2": 18, "3": 31, "4": 1}, "Si": {"4": 18, "5": 2}}, "structure_before_relaxing_made_from_the_r2scan_host": {"lattice_angstrom": [[11.024, -0.077, -0.093], [-0.079, 11.324, 0.432], [-0.09, 0.417, 10.899]], "positions_angstrom": {"Hf1": [6.09, 1.53, 8.98], "Hf2": [8.43, 10.49, 3.09], "Hf3": [1.58, 3.59, 2.9], "Hf4": [5.06, 10.51, 1.46], "Hf5": [4.3, 9.34, 9.01], "Hf6": [10.62, 0.95, 1.78], "Hf7": [9.83, 2.17, 5.11], "Hf8": [8.04, 10.81, 10.85], "Hf9": [10.64, 4.67, 10.72], "Hf10": [9.04, 4.27, 2.69], "Hf11": [8.97, 3.08, 8.25], "Hf12": [4.2, 6.08, 1.06], "Hf13": [1.22, 7.35, 8.74], "Hf14": [5.39, 2.86, 1.69], "Hf15": [4.66, 0.62, 5.71], "Hf16": [7.58, 7.58, 1.77], "Hf17": [5.88, 6.02, 4.32], "Hf18": [6.83, 9.03, 6.54], "Hf19": [0.62, 0.16, 7.28], "Hf20": [3.32, 4.26, 9.53], "N21": [4.47, 4.18, 0.36], "N22": [9.35, 8.42, 0.52], "N23": [6.38, 4.64, 5.89], "N24": [2.34, 3.89, 4.8], "N25": [6.11, 8.58, 8.34], "N26": [2.77, 8.55, 7.94], "N27": [10.35, 4.59, 8.78], "N28": [3.22, 1.87, 6.71], "N29": [10.28, 10.21, 2.36], "N30": [0.1, 7.03, 10.56], "N31": [4.55, 11.36, 8.29], "N32": [3.53, 11.46, 4.35], "N33": [8.59, 0.63, 0.89], "N34": [2.95, 11.33, 1.57], "N35": [6.99, 7.4, 5.27], "N36": [7.08, 9.57, 1.71], "N37": [0.62, 6.29, 7.1], "N38": [1.99, 0.59, 9.16], "N39": [8.11, 6.02, 3.23], "N40": [8.09, 1.12, 8.86], "O41": [8.86, 3.36, 10.31], "O42": [8.59, 8.53, 3.56], "O43": [5.82, 3.94, 3.45], "O44": [9.76, 11.42, 6.86], "O45": [5.31, 10.02, 5.45], "O46": [4.89, 7.45, 10.23], "O47": [0.99, 9.53, 0.45], "O48": [0.25, 1.16, 10.98], "O49": [2.34, 5.95, 9.48], "O50": [0.98, 5.07, 1.56], "O51": [7.14, -0.26, 6.49], "O52": [7.63, 3.17, 1.69], "O53": [4.08, 6.22, 5.09], "O54": [8.42, 1.95, 6.56], "O55": [4.57, 9.25, 2.95], "O56": [1.57, 3.82, 7.44], "O57": [10.68, 3.61, 3.78], "O58": [8.69, 10.21, 8.87], "O59": [9.91, 6.76, 5.06], "O60": [10.83, 1.75, 8.39], "O61": [9.41, 0.84, 3.57], "O62": [9.27, 7.57, 8.9], "O63": [6.63, 5.94, 8.47], "O64": [1.45, 6.4, 4.51], "O65": [0.75, 8.58, 5.9], "O66": [3.11, 8.83, 5.13], "O67": [4.48, 4.62, 7.97], "O68": [5.93, 1.95, 5.16], "O69": [1.47, 3.31, 10.19], "O70": [11.08, 9.4, 8.26], "O71": [7.42, 7.37, 10.6], "O72": [0.76, 1.85, 5.85], "O73": [6.83, 3.38, 8.17], "O74": [10.47, 2.99, 1.45], "O75": [3.44, 2.48, 2.37], "O76": [6.36, 2.54, 10.73], "O77": [8.83, 8.86, 6.69], "O78": [1.34, 1.47, 2.88], "O79": [6.04, 11.15, 10.55], "O80": [9.16, 5.91, 11.56], "O81": [8.17, 3.26, 4.29], "O82": [3.55, 10.05, 10.79], "O83": [10.08, 3.82, 6.45], "O84": [5.72, 6.71, 2.21], "O85": [4.07, 2.23, 9.29], "O86": [0.35, 7.68, 2.18], "O87": [5.6, 0.86, 1.91], "O88": [3.16, 5.25, 2.84], "O89": [2.58, 7.16, 0.89], "O90": [2.0, 10.73, 6.64], "Si91": [8.4, 0.37, 7.3], "Si92": [9.38, 7.33, 10.55], "Si93": [3.4, 1.16, 8.24], "Si94": [4.08, 9.84, 4.34], "Si95": [0.16, 4.71, 7.44], "Si96": [0.42, 7.02, 5.6], "Si97": [2.19, 9.13, 6.43], "Si98": [6.04, 4.7, 7.55], "Si99": [2.03, 2.91, 6.14], "Si100": [2.28, 10.51, 0.27], "Si101": [2.82, 5.51, 4.44], "Si102": [0.88, 1.87, 9.71], "Si103": [1.08, 6.67, 1.13], "Si104": [9.5, 8.98, 8.13], "Si105": [6.31, 7.25, 9.37], "Si106": [2.92, 0.9, 2.57], "Si107": [7.98, 2.14, 0.44], "Si108": [8.48, 7.16, 4.46], "Si109": [6.6, 3.36, 4.82], "Ag110": [10.78, 8.97, 1.37]}}, "gap_in_hse06_ev": 4.27, "gap_in_r2scan_ev": 3.34, "levels": [{"charges": "0/−1", "above_valence_edge_in_hse06_ev": 1.2, "below_conduction_edge_in_hse06_ev": 3.07, "above_valence_edge_in_r2scan_ev": 0.75}, {"charges": "−1/−2", "above_valence_edge_in_hse06_ev": 2.36, "below_conduction_edge_in_hse06_ev": 1.92, "above_valence_edge_in_r2scan_ev": 1.37}, {"charges": "−2/−3", "above_valence_edge_in_hse06_ev": 2.28, "below_conduction_edge_in_hse06_ev": 1.99, "above_valence_edge_in_r2scan_ev": 1.77}, {"charges": "−1/−3", "above_valence_edge_in_hse06_ev": 2.32, "below_conduction_edge_in_hse06_ev": 1.95, "above_valence_edge_in_r2scan_ev": 1.57}], "vertical_levels": [{"from_charge": "0", "to_charge": "−1", "above_valence_edge_in_hse06_ev": 2.35, "below_conduction_edge_in_hse06_ev": 1.93}, {"from_charge": "−1", "to_charge": "0", "above_valence_edge_in_hse06_ev": 0.22, "below_conduction_edge_in_hse06_ev": 4.05}, {"from_charge": "−2", "to_charge": "−1", "above_valence_edge_in_hse06_ev": 0.73, "below_conduction_edge_in_hse06_ev": 3.54}, {"from_charge": "−2", "to_charge": "−3", "above_valence_edge_in_hse06_ev": 3.42, "below_conduction_edge_in_hse06_ev": 0.86}, {"from_charge": "−3", "to_charge": "−2", "above_valence_edge_in_hse06_ev": 1.1, "below_conduction_edge_in_hse06_ev": 3.17}], "states_in_hse06": [{"charge": "0", "unpaired_electrons": 1, "carriers": "on or beside the defect", "lowest_of_the_charges_tried_at_fermi_levels": "below 1.20 eV", "formation_energy_in_r2scan_ev": 8.37, "bonds_of_the_added_Ag": "N at 2.20, O at 2.46 Å", "new_bonds_between_anions": ["N29–N33 at 1.52 Å"], "atoms_with_most_spin": [{"atom": "N22", "spin": 0.63, "from_the_added_atom_angstrom": 2.2, "bonds": "Si at 1.74, Ag at 2.20, Hf at 2.21, Hf at 2.45 Å"}, {"atom": "Ag110", "spin": 0.17}], "unpaired_electrons_tried_in_either_method": [1, 3], "starts": {"HSE06": 3, "r²SCAN": 25}, "largest_force_ev_per_angstrom": 0.032, "relaxed_positions_of_atoms_that_moved_over_0.15_angstrom": {"Hf1": [6.15, 1.48, 9.21], "Hf2": [8.02, 10.66, 3.1], "Hf3": [1.85, 3.56, 3.03], "Hf4": [5.17, 10.36, 1.73], "Hf7": [10.03, 2.35, 4.91], "Hf8": [8.0, 10.55, 10.89], "Hf9": [10.59, 4.23, 10.67], "Hf10": [9.23, 4.65, 2.61], "Hf11": [8.96, 2.87, 8.15], "Hf12": [3.88, 6.24, 0.94], "Hf14": [5.45, 3.2, 1.64], "Hf15": [4.89, 0.74, 5.68], "Hf16": [7.29, 7.37, 1.57], "Hf17": [5.92, 6.21, 4.26], "Hf19": [0.52, -0.44, 8.27], "Hf20": [3.52, 4.41, 9.43], "N21": [4.54, 4.38, 0.35], "N22": [9.14, 7.98, 0.53], "N23": [6.51, 4.82, 5.83], "N24": [2.57, 4.08, 4.87], "N25": [5.86, 8.43, 8.21], "N26": [2.53, 8.75, 8.1], "N27": [10.4, 4.25, 8.75], "N28": [3.36, 1.9, 6.59], "N29": [9.45, 10.9, 1.42], "N30": [0.06, 6.59, 10.58], "N31": [4.7, 11.48, 8.31], "N33": [8.38, 0.57, 0.99], "N34": [3.17, 11.4, 1.58], "N35": [7.01, 7.79, 4.92], "N36": [7.03, 9.35, 1.71], "N38": [2.23, 0.81, 9.22], "N39": [8.05, 6.28, 3.14], "N40": [8.07, 0.88, 8.74], "O41": [8.68, 3.17, 10.16], "O42": [9.08, 8.92, 3.62], "O43": [5.85, 4.14, 3.46], "O44": [9.8, 10.84, 7.55], "O45": [5.12, 10.0, 5.66], "O46": [4.68, 7.62, 10.22], "O47": [0.98, 10.07, 0.07], "O48": [0.26, 2.13, 11.02], "O49": [2.61, 6.15, 9.69], "O50": [1.22, 4.46, 1.26], "O51": [7.29, -0.34, 6.26], "O52": [7.5, 3.47, 1.69], "O53": [4.12, 6.5, 4.98], "O54": [8.81, 1.7, 6.42], "O55": [4.35, 9.18, 3.14], "O57": [10.87, 3.63, 3.47], "O58": [8.28, 9.57, 9.2], "O60": [10.93, 1.54, 8.45], "O61": [9.56, 0.77, 3.56], "O62": [9.03, 7.05, 9.0], "O63": [6.39, 5.83, 8.54], "O64": [1.46, 6.58, 4.69], "O65": [0.51, 8.61, 6.14], "O66": [2.76, 9.14, 5.29], "O67": [4.45, 4.55, 7.69], "O68": [6.16, 2.11, 5.12], "O69": [1.78, 3.49, 9.83], "O70": [10.82, 8.82, 8.75], "O71": [7.06, 7.15, 10.6], "O72": [0.91, 2.11, 5.4], "O73": [6.86, 3.3, 8.04], "O74": [9.7, 2.81, 1.45], "O75": [3.65, 2.47, 2.43], "O76": [6.34, 2.42, 11.08], "O77": [8.7, 8.49, 6.88], "O78": [1.45, 1.44, 2.72], "O79": [5.98, 11.14, 10.73], "O80": [9.02, 5.54, 11.41], "O81": [8.32, 3.47, 4.2], "O84": [5.42, 6.68, 2.17], "O85": [4.27, 2.39, 9.19], "O86": [-0.26, 6.24, 2.39], "O87": [6.22, 0.14, 2.6], "O88": [3.0, 5.37, 2.84], "O89": [2.09, 7.14, 1.21], "O90": [1.48, 10.85, 7.05], "Si91": [8.47, 0.26, 7.19], "Si92": [9.4, 6.92, 10.57], "Si93": [3.54, 1.31, 8.16], "Si94": [3.94, 9.89, 4.51], "Si96": [0.31, 7.06, 5.73], "Si97": [1.87, 9.35, 6.61], "Si99": [2.15, 2.95, 6.04], "Si100": [2.48, 10.67, 0.22], "Si101": [2.82, 5.72, 4.47], "Si102": [1.06, 2.07, 9.6], "Si103": [0.85, 6.11, 1.24], "Si104": [9.23, 8.55, 8.38], "Si105": [6.06, 7.19, 9.33], "Si107": [8.1, 2.31, 0.67], "Si108": [8.58, 7.5, 4.28], "Si109": [6.75, 3.55, 4.74], "Ag110": [10.85, 8.68, 1.72]}}, {"charge": "−1", "unpaired_electrons": 0, "carriers": "on or beside the defect", "lowest_of_the_charges_tried_at_fermi_levels": "above 1.20 eV and below 2.32 eV", "formation_energy_in_r2scan_ev": 9.11, "correction_included_in_hse06_ev": -0.04, "bonds_of_the_added_Ag": "N at 2.23, O at 2.35, Si at 2.90 Å", "new_bonds_between_anions": ["N29–N33 at 1.52 Å"], "other_minima": [{"uncorrected_energy_over_this_in_hse06_ev": 0.32, "unpaired_electrons": 0}], "unpaired_electrons_tried_in_either_method": [0, 2], "starts": {"HSE06": 2, "r²SCAN": 38}, "largest_force_ev_per_angstrom": 0.034, "relaxed_positions_of_atoms_that_moved_over_0.15_angstrom": {"Hf1": [6.18, 1.45, 9.2], "Hf2": [7.99, 10.71, 3.11], "Hf3": [1.85, 3.56, 2.98], "Hf4": [5.18, 10.36, 1.7], "Hf6": [10.6, 1.13, 1.85], "Hf7": [10.02, 2.34, 4.93], "Hf8": [8.06, 10.49, 10.93], "Hf9": [10.55, 4.3, 10.67], "Hf10": [9.23, 4.68, 2.62], "Hf11": [8.95, 2.9, 8.15], "Hf12": [3.93, 6.25, 0.98], "Hf14": [5.45, 3.19, 1.62], "Hf15": [4.89, 0.75, 5.68], "Hf16": [7.37, 7.39, 1.55], "Hf17": [5.91, 6.19, 4.25], "Hf19": [0.54, -0.41, 8.22], "Hf20": [3.53, 4.41, 9.42], "N21": [4.54, 4.39, 0.36], "N22": [9.1, 8.06, 0.55], "N23": [6.5, 4.79, 5.82], "N24": [2.54, 4.05, 4.83], "N25": [5.87, 8.46, 8.25], "N26": [2.53, 8.74, 8.09], "N27": [10.42, 4.26, 8.74], "N28": [3.36, 1.92, 6.59], "N29": [9.46, 10.94, 1.45], "N30": [0.05, 6.64, 10.6], "N31": [4.7, 11.49, 8.29], "N33": [8.39, 0.61, 0.98], "N34": [3.16, 11.41, 1.57], "N35": [6.96, 7.71, 5.03], "N36": [7.03, 9.36, 1.74], "N37": [0.48, 6.28, 7.21], "N38": [2.25, 0.84, 9.2], "N39": [8.05, 6.3, 3.18], "N40": [8.12, 0.93, 8.75], "O41": [8.66, 3.25, 10.15], "O42": [8.93, 9.01, 3.8], "O43": [5.84, 4.12, 3.45], "O44": [9.86, 10.91, 7.46], "O45": [5.16, 10.01, 5.64], "O46": [4.58, 7.62, 10.17], "O47": [1.0, 10.1, 0.0], "O48": [0.26, 2.17, 11.02], "O49": [2.56, 6.11, 9.61], "O50": [1.25, 4.46, 1.2], "O51": [7.3, -0.33, 6.27], "O52": [7.48, 3.48, 1.67], "O53": [4.1, 6.45, 4.99], "O54": [8.77, 1.72, 6.43], "O55": [4.36, 9.19, 3.12], "O57": [10.88, 3.54, 3.44], "O58": [8.3, 9.69, 9.09], "O60": [10.94, 1.56, 8.44], "O62": [8.98, 7.1, 9.06], "O63": [6.34, 5.85, 8.49], "O64": [1.46, 6.56, 4.71], "O65": [0.53, 8.63, 6.1], "O66": [2.81, 9.12, 5.3], "O67": [4.43, 4.53, 7.66], "O68": [6.16, 2.08, 5.1], "O69": [1.83, 3.47, 9.8], "O70": [10.81, 8.86, 8.73], "O71": [6.9, 7.07, 10.66], "O72": [0.88, 2.07, 5.47], "O73": [6.85, 3.31, 8.04], "O74": [9.68, 2.86, 1.43], "O75": [3.65, 2.46, 2.42], "O76": [6.34, 2.42, 11.06], "O77": [8.72, 8.48, 6.88], "O78": [1.45, 1.43, 2.72], "O79": [6.02, 11.1, 10.7], "O80": [9.0, 5.63, 11.44], "O81": [8.32, 3.47, 4.2], "O84": [5.42, 6.71, 2.19], "O85": [4.31, 2.4, 9.19], "O86": [-0.2, 6.11, 2.45], "O87": [6.19, 0.2, 2.55], "O88": [2.98, 5.37, 2.84], "O89": [2.11, 7.13, 1.21], "O90": [1.54, 10.86, 7.03], "Si91": [8.49, 0.26, 7.21], "Si92": [9.41, 7.05, 10.63], "Si93": [3.56, 1.34, 8.15], "Si94": [3.96, 9.89, 4.5], "Si96": [0.3, 7.08, 5.72], "Si97": [1.9, 9.34, 6.6], "Si99": [2.13, 2.95, 6.04], "Si100": [2.49, 10.7, 0.2], "Si101": [2.81, 5.69, 4.47], "Si102": [1.06, 2.09, 9.6], "Si103": [0.87, 6.11, 1.25], "Si104": [9.22, 8.57, 8.38], "Si105": [6.0, 7.18, 9.34], "Si107": [8.09, 2.33, 0.65], "Si108": [8.53, 7.52, 4.35], "Si109": [6.75, 3.53, 4.72], "Ag110": [10.96, 8.75, 1.57]}}, {"charge": "−2", "unpaired_electrons": 1, "carriers": "on or beside the defect", "formation_energy_in_r2scan_ev": 10.49, "correction_included_in_hse06_ev": 0.13, "bonds_of_the_added_Ag": "N at 2.02, O at 2.12, N at 2.18 Å", "atoms_with_most_spin": [{"atom": "N22", "spin": 0.35, "from_the_added_atom_angstrom": 2.2, "bonds": "Si at 1.69, Hf at 2.10, Ag at 2.18, Hf at 2.37 Å"}, {"atom": "Ag110", "spin": 0.34}, {"atom": "N29", "spin": 0.16, "from_the_added_atom_angstrom": 2.0, "bonds": "Hf at 2.00, Ag at 2.02, Hf at 2.10, Hf at 2.29 Å"}], "other_minima": [{"uncorrected_energy_over_this_in_hse06_ev": 0.26, "unpaired_electrons": 1}], "unpaired_electrons_tried_in_either_method": [1], "starts": {"HSE06": 2, "r²SCAN": 36}, "largest_force_ev_per_angstrom": 0.034, "relaxed_positions_of_atoms_that_moved_over_0.15_angstrom": {"Hf1": [6.19, 1.4, 9.08], "Hf2": [8.28, 10.58, 3.27], "Hf3": [1.72, 3.56, 2.96], "Hf7": [10.04, 2.35, 4.91], "Hf8": [8.25, 10.67, 11.19], "Hf9": [10.63, 4.44, 10.67], "Hf10": [9.17, 4.57, 2.62], "Hf11": [9.01, 2.95, 8.15], "Hf12": [3.94, 6.07, 0.97], "Hf13": [1.3, 7.22, 8.82], "Hf15": [4.83, 0.69, 5.64], "Hf16": [7.21, 7.51, 1.7], "Hf19": [0.35, -0.45, 8.22], "N22": [9.01, 8.03, 0.76], "N24": [2.47, 4.02, 4.85], "N27": [10.4, 4.43, 8.74], "N28": [3.37, 1.89, 6.58], "N29": [9.82, 10.22, 2.03], "N30": [0.06, 6.78, 10.63], "N36": [7.0, 9.53, 1.96], "N38": [2.14, 0.77, 9.12], "N39": [8.02, 6.3, 3.21], "N40": [8.1, 0.96, 8.61], "O41": [8.84, 3.25, 10.19], "O42": [8.65, 8.94, 4.29], "O44": [9.83, 11.07, 7.21], "O45": [5.16, 9.98, 5.55], "O46": [4.54, 7.51, 10.11], "O47": [1.12, 9.67, -0.33], "O49": [2.49, 5.94, 9.72], "O50": [1.3, 4.62, 1.23], "O51": [7.26, -0.31, 6.22], "O52": [7.62, 3.33, 1.66], "O53": [4.04, 6.4, 5.05], "O54": [8.64, 1.89, 6.34], "O55": [4.43, 9.28, 3.05], "O57": [10.8, 3.8, 3.64], "O58": [9.21, 9.97, 9.48], "O62": [8.9, 7.28, 9.23], "O63": [6.44, 5.94, 8.45], "O64": [1.42, 6.53, 4.62], "O65": [0.53, 8.59, 5.95], "O66": [2.79, 9.12, 5.21], "O68": [6.15, 1.95, 4.99], "O70": [10.97, 8.7, 8.39], "O71": [6.84, 7.15, 10.79], "O72": [0.87, 2.04, 5.52], "O74": [10.22, 2.9, 1.44], "O77": [8.62, 8.67, 7.12], "O79": [6.2, 11.13, 10.73], "O80": [9.03, 5.64, 11.48], "O81": [8.28, 3.48, 4.21], "O82": [3.7, 10.14, 10.77], "O84": [5.37, 6.64, 2.25], "O85": [4.21, 2.24, 9.21], "O86": [-0.14, 6.34, 2.43], "O88": [3.02, 5.31, 2.86], "O89": [2.26, 7.17, 1.18], "O90": [1.53, 10.71, 7.14], "Si91": [8.46, 0.4, 7.03], "Si92": [9.41, 7.09, 10.77], "Si93": [3.5, 1.22, 8.12], "Si94": [3.94, 9.9, 4.42], "Si97": [1.91, 9.25, 6.56], "Si100": [2.37, 10.58, 0.13], "Si103": [0.95, 6.26, 1.23], "Si104": [9.34, 8.66, 8.52], "Si105": [6.04, 7.21, 9.39], "Si108": [8.41, 7.33, 4.56], "Si109": [6.72, 3.43, 4.74], "Ag110": [10.55, 8.36, 2.28]}}, {"charge": "−3", "unpaired_electrons": 0, "carriers": "on or beside the defect", "lowest_of_the_charges_tried_at_fermi_levels": "above 2.32 eV", "formation_energy_in_r2scan_ev": 12.25, "correction_included_in_hse06_ev": 0.54, "bonds_of_the_added_Ag": "N at 2.12, O at 2.46, O at 2.53 Å", "unpaired_electrons_tried_in_either_method": [0, 2], "starts": {"HSE06": 2, "r²SCAN": 27}, "largest_force_ev_per_angstrom": 0.04, "relaxed_positions_of_atoms_that_moved_over_0.15_angstrom": {"Hf1": [6.19, 1.36, 9.12], "Hf2": [8.41, 10.5, 3.35], "Hf5": [4.17, 9.37, 8.94], "Hf7": [10.04, 2.35, 4.92], "Hf8": [8.32, 10.59, 11.29], "Hf9": [10.61, 4.49, 10.67], "Hf10": [9.21, 4.62, 2.62], "Hf11": [8.98, 2.96, 8.15], "Hf12": [3.88, 6.09, 1.01], "Hf13": [1.26, 7.23, 8.82], "Hf15": [4.86, 0.69, 5.65], "Hf16": [7.23, 7.51, 1.69], "Hf19": [0.32, -0.43, 8.21], "N22": [8.95, 8.04, 0.77], "N25": [5.96, 8.58, 8.41], "N27": [10.4, 4.43, 8.74], "N28": [3.38, 1.88, 6.57], "N29": [9.9, 10.22, 2.12], "N30": [0.02, 6.82, 10.66], "N36": [7.02, 9.53, 2.05], "N38": [2.15, 0.78, 9.11], "N39": [7.97, 6.28, 3.23], "N40": [8.06, 0.97, 8.56], "O41": [8.85, 3.24, 10.2], "O42": [8.71, 8.88, 4.38], "O44": [9.8, 11.1, 7.19], "O45": [5.09, 9.94, 5.61], "O46": [4.44, 7.54, 10.11], "O47": [1.2, 9.65, -0.35], "O48": [0.4, 1.2, 10.97], "O49": [2.45, 5.94, 9.72], "O50": [1.37, 4.65, 1.17], "O51": [7.23, -0.3, 6.16], "O52": [7.63, 3.32, 1.67], "O53": [4.02, 6.37, 5.07], "O54": [8.6, 1.92, 6.31], "O55": [4.43, 9.29, 3.07], "O57": [10.81, 3.76, 3.67], "O58": [9.26, 10.01, 9.51], "O59": [9.78, 6.63, 5.16], "O61": [9.56, 0.84, 3.63], "O62": [8.88, 7.3, 9.25], "O63": [6.37, 5.96, 8.44], "O64": [1.39, 6.5, 4.61], "O65": [0.49, 8.56, 5.95], "O66": [2.72, 9.14, 5.17], "O68": [6.14, 1.96, 4.98], "O70": [10.95, 8.72, 8.39], "O71": [6.71, 7.07, 10.81], "O72": [0.85, 2.0, 5.58], "O74": [10.31, 2.93, 1.44], "O77": [8.57, 8.73, 7.18], "O79": [6.25, 11.11, 10.77], "O80": [8.98, 5.65, 11.45], "O81": [8.29, 3.49, 4.22], "O82": [3.74, 10.18, 10.77], "O84": [5.31, 6.65, 2.26], "O85": [4.21, 2.25, 9.22], "O86": [-0.25, 6.14, 2.44], "O88": [3.01, 5.3, 2.87], "O89": [2.15, 7.22, 1.34], "O90": [1.48, 10.7, 7.12], "Si91": [8.42, 0.42, 6.99], "Si92": [9.37, 7.13, 10.81], "Si93": [3.51, 1.24, 8.13], "Si94": [3.91, 9.91, 4.44], "Si96": [0.29, 6.99, 5.69], "Si97": [1.85, 9.24, 6.54], "Si100": [2.41, 10.62, 0.12], "Si103": [0.87, 6.24, 1.29], "Si104": [9.32, 8.68, 8.56], "Si105": [5.96, 7.2, 9.41], "Si108": [8.4, 7.29, 4.57], "Si109": [6.73, 3.44, 4.73], "Ag110": [11.47, 8.82, 1.85]}}]}